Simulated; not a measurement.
{"material": "Nb₃Rh on GaP(110)", "family": "metallic compounds on III–V and II–VI semiconductors", "design": {"semiconductor": "GaP", "face": "(110)", "contact": "Nb3Rh"}, "name": "Nb₃Rh on GaP(110)", "semiconductor": "GaP", "semiconductor_face": "(110)", "contact": "Nb3Rh", "contact_structure": "relaxed from COD 1538197", "contact_space_group": "Pm-3n", "spin": "none, so any magnetic order is left out", "terminating_element": null, "segregated_element": null, "method": "Periodic cells of alternating semiconductor and contact, each with two interfaces and its own orientation of the contact, which takes the strain. The learned potential PET-MAD chose each cell's endings and arrangement. Our DFT code then relaxed all but the semiconductor's middle in r²SCAN (PAW, 480 eV). A barrier joins r²SCAN's Fermi level to the bulk's HSE06 band edges through the electrostatic potential in that middle, with spin–orbit coupling in the valence edge. It and the interface energy are means of the cell's two interfaces. The interface energy is against the bulk semiconductor and the strained contact, whose strain energy is the learned potential's, at the chemical potentials given, which are in the middle of any range that is left free, and against the pure element for any added atoms. That with no reservoir has each cell at the potentials that favour it least, of those that the two crystals allow. A relaxation has settled once its forces are under 0.12 eV/Å and the next step promises under 0.03 eV, or once they are under 0.35 eV/Å and two steps have gained under 0.03 eV.", "check_against_measurements": {"summary": "This method failed its comparison with measurements on such contacts. Against 47 published barriers of cleanly laid contacts on III–V crystals, nearly all pure metals and two on an antimony-covered face, it was 0.30 eV off (root mean square), and 0.19 eV too low on average. The difference between two contacts on one crystal was 0.22 eV off, which is worse than the 0.17 eV of predicting none, though the difference between two semiconductors under one metal did beat that. These compounds, the ordered alloys and interface energies are unchecked. So these values are this method's, and aren't known to be a real contact's.", "properties": {}}, "notes": ["every interface is clean and at 0 K; the search lets the outer 3 to 4 Å of each crystal mix, which for a reactive metal can take up most or all of the contact, as that may be only 11 Å thick", "the search is short and can miss the lowest arrangement, and the barriers have no image lowering or band bending", "the k-mesh is shifted to leave out the zone's centre, so states at a band's very edge aren't sampled; a negative barrier means that the Fermi level lies in the band, and its size is rough", "VASP supplied the band edges' small steps from the k-mesh to the true extrema, and the spin–orbit shift"], "caution": "Some of these results are doubtful; see the notes after them.", "electron_barrier_eV": 1.05, "hole_barrier_eV": 1.18, "hse06_band_gap_eV": 2.23, "interface_energy_J_per_m2": 0.52, "interface_energy_with_no_reservoir_J_per_m2": 0.71, "values_are": "means over the cells", "cells_without_a_result": 0, "barrier_standard_error_eV": 0.08, "barrier_standard_error_is": "from the 0.14 eV by which such a contact's cells usually scatter", "chemical_potentials_against_the_elements_eV": {"Ga": -0.53, "P": -0.53, "Nb": -0.21, "Rh": -0.63}, "cells": [{"contact_face": "(210)", "contact_strains_percent": [5.9, 0.4], "area_angstrom2": 63.0, "formula": "Ga34Nb34P39Rh11", "electron_barrier_eV": 1.03, "hole_barrier_eV": 1.2, "interface_energy_J_per_m2": 0.42, "k_mesh": [6, 2, 1], "largest_force_eV_per_angstrom": 0.09, "relaxation_settled": true, "thickest_mixed_layer_angstrom": 0.2, "contact_atoms": 45, "contact_atoms_over_3.6_angstrom_from_the_semiconductors": 25, "structure_from_the_learned_potential": {"lattice_angstrom": [[0.0, 5.45, 0.0], [-11.561, 0.0, 0.0], [1.279, -0.279, 35.459]], "species": ["Nb", "Rh", "Nb", "Nb", "Nb", "Nb", "Rh", "Nb", "Rh", "Nb", "Ga", "Nb", "Nb", "Nb", "P", "P", "P", "P", "P", "P", "Ga", "Ga", "Ga", "Ga", "Ga", "Ga", "P", "P", "P", "Ga", "P", "Ga", "P", "Ga", "P", "Ga", "P", "Ga", "P", "Ga", "P", "Ga", "P", "Ga", "P", "Ga", "P", "Ga", "P", "Ga", "P", "Ga", "P", "Ga", "P", "Ga", "P", "Ga", "P", "Ga", "P", "Ga", "P", "Ga", "P", "Ga", "P", "Ga", "P", "Ga", "P", "P", "P", "P", "Ga", "Ga", "Ga", "Ga", "Ga", "P", "Ga", "P", "P", "P", "P", "Nb", "P", "Nb", "Nb", "Nb", "Rh", "Nb", "Rh", "Nb", "Nb", "Nb", "Nb", "Rh", "Nb", "Nb", "Rh", "Nb", "Rh", "Nb", "Nb", "Nb", "Nb", "Nb", "Rh", "Nb", "Rh", "Nb", "Nb", "Nb", "Nb", "Nb", "Rh", "Nb"], "cartesian_positions_angstrom": [[-11.03, 0.659, -14.613], [-5.176, 1.823, -14.52], [-2.372, 1.89, -14.416], [-8.087, 1.894, -14.394], [-11.001, 3.345, -14.27], [-4.022, 4.615, -14.009], [-8.477, 4.759, -13.413], [-1.673, 4.572, -12.756], [-0.826, 1.687, -12.224], [-6.16, 2.999, -12.265], [-10.522, 5.354, -12.204], [-6.211, 0.31, -12.214], [-9.364, 2.303, -12.006], [-3.532, 1.64, -12.02], [-4.014, 4.244, -11.536], [-11.473, 3.52, -11.223], [-7.997, 4.159, -11.169], [-1.856, 1.375, -9.858], [-5.767, 1.571, -9.888], [-9.662, 1.383, -9.613], [-3.851, 5.562, -9.535], [0.013, 5.367, -9.496], [-7.719, 5.628, -9.39], [-1.91, 2.698, -7.828], [-5.777, 2.762, -7.765], [-9.638, 2.734, -7.694], [-3.839, 4.092, -7.738], [-7.684, 4.094, -7.637], [-0.016, 4.051, -7.6], [-0.012, 0.028, -5.738], [-1.944, 1.378, -5.835], [-7.69, 0.016, -5.736], [-9.624, 1.36, -5.771], [-3.843, -0.006, -5.775], [-5.76, 1.371, -5.832], [-9.634, 2.725, -3.854], [0.0, 4.088, -3.854], [-5.781, 2.725, -3.854], [-7.708, 4.088, -3.854], [-1.927, 2.725, -3.854], [-3.854, 4.088, -3.854], [-7.708, 0.0, -1.927], [-9.634, 1.362, -1.927], [-3.854, 0.0, -1.927], [-5.781, 1.362, -1.927], [0.0, 0.0, -1.927], [-1.927, 1.362, -1.927], [-5.781, 2.725, 0.0], [-7.708, 4.088, 0.0], [-1.927, 2.725, 0.0], [-3.854, 4.088, 0.0], [-9.634, 2.725, 0.0], [0.0, 4.088, 0.0], [-3.854, 0.0, 1.927], [-5.781, 1.362, 1.927], [0.0, 0.0, 1.927], [-1.927, 1.362, 1.927], [-7.708, 0.0, 1.927], [-9.634, 1.362, 1.927], [-1.927, 2.725, 3.854], [-3.854, 4.088, 3.854], [-9.634, 2.725, 3.854], [0.0, 4.088, 3.854], [-5.781, 2.725, 3.854], [-7.708, 4.088, 3.854], [0.019, -0.008, 5.795], [-1.918, 1.346, 5.746], [-7.725, -0.009, 5.767], [-9.633, 1.371, 5.828], [-3.872, 0.023, 5.726], [-5.806, 1.363, 5.816], [-3.867, 4.073, 7.598], [-7.733, 4.044, 7.7], [-11.545, 4.099, 7.757], [-1.892, 2.761, 7.615], [-5.765, 2.724, 7.759], [-9.691, 2.676, 7.818], [-3.777, 5.538, 9.4], [-7.771, 5.521, 9.46], [-1.875, 1.382, 9.481], [-0.08, 5.347, 9.79], [-5.786, 1.472, 9.858], [-9.749, 1.406, 9.872], [-3.438, 3.893, 11.016], [-7.368, 4.149, 11.4], [-7.878, 1.453, 11.84], [-0.528, 3.981, 11.867], [-2.15, 1.912, 11.882], [-5.138, 5.517, 12.063], [-5.264, 2.773, 12.124], [-10.69, 1.847, 12.084], [-9.702, 4.425, 12.566], [-2.647, 4.481, 13.134], [-7.393, 4.377, 13.864], [-0.421, 0.273, 14.154], [-9.064, 1.612, 14.225], [-3.3, 1.631, 14.21], [-6.232, 1.568, 14.346], [-0.402, 2.97, 14.309], [-5.048, 4.344, 14.866], [-9.696, 4.354, 15.38], [-2.705, 4.341, 15.915], [-1.568, 1.614, 16.458], [-7.396, 0.26, 16.585], [-7.374, 2.974, 16.549], [-10.236, 1.618, 16.487], [-4.48, 1.598, 16.486], [-0.426, 4.379, 17.049], [-5.055, 4.314, 17.614], [-9.692, 4.322, 18.214], [-8.538, 1.671, 18.796], [-2.732, 0.237, 18.702], [-2.739, 2.954, 18.694], [-5.637, 1.585, 18.782], [-11.466, 1.662, 18.771], [-7.401, 4.301, 19.345], [-0.45, 4.35, 19.866], [-5.036, 4.298, 20.38]]}, "structure_relaxed_in_r2scan": {"lattice_angstrom": [[0.0, 5.45, 0.0], [-11.561, 0.0, 0.0], [1.299, -0.273, 35.514]], "species": ["Nb", "Rh", "Nb", "Nb", "Nb", "Nb", "Rh", "Nb", "Rh", "Nb", "Ga", "Nb", "Nb", "Nb", "P", "P", "P", "P", "P", "P", "Ga", "Ga", "Ga", "Ga", "Ga", "Ga", "P", "P", "P", "Ga", "P", "Ga", "P", "Ga", "P", "Ga", "P", "Ga", "P", "Ga", "P", "Ga", "P", "Ga", "P", "Ga", "P", "Ga", "P", "Ga", "P", "Ga", "P", "Ga", "P", "Ga", "P", "Ga", "P", "Ga", "P", "Ga", "P", "Ga", "P", "Ga", "P", "Ga", "P", "Ga", "P", "P", "P", "P", "Ga", "Ga", "Ga", "Ga", "Ga", "P", "Ga", "P", "P", "P", "P", "Nb", "P", "Nb", "Nb", "Nb", "Rh", "Nb", "Rh", "Nb", "Nb", "Nb", "Nb", "Rh", "Nb", "Nb", "Rh", "Nb", "Rh", "Nb", "Nb", "Nb", "Nb", "Nb", "Rh", "Nb", "Rh", "Nb", "Nb", "Nb", "Nb", "Nb", "Rh", "Nb"], "cartesian_positions_angstrom": [[-11.017, 0.693, -14.637], [-5.174, 1.88, -14.562], [-2.397, 1.931, -14.458], [-8.089, 1.951, -14.372], [-10.974, 3.369, -14.384], [-4.024, 4.694, -14.039], [-8.456, 4.714, -13.448], [-1.619, 4.576, -12.812], [-0.788, 1.731, -12.338], [-6.118, 3.0, -12.275], [-10.491, 5.33, -12.222], [-6.209, 0.296, -12.296], [-9.432, 2.379, -12.009], [-3.484, 1.634, -12.021], [-3.958, 4.283, -11.572], [-11.525, 3.553, -11.155], [-7.964, 4.145, -11.18], [-1.881, 1.388, -9.854], [-5.777, 1.569, -9.887], [-9.682, 1.362, -9.628], [-3.877, 5.556, -9.548], [-0.043, 5.386, -9.472], [-7.708, 5.634, -9.415], [-1.925, 2.697, -7.835], [-5.781, 2.748, -7.774], [-9.641, 2.733, -7.714], [-3.852, 4.092, -7.729], [-7.69, 4.091, -7.652], [-0.021, 4.05, -7.586], [-0.015, 0.031, -5.74], [-1.947, 1.383, -5.826], [-7.697, 0.012, -5.75], [-9.628, 1.366, -5.777], [-3.847, -0.005, -5.78], [-5.767, 1.37, -5.824], [-9.634, 2.725, -3.854], [0.0, 4.088, -3.854], [-5.781, 2.725, -3.854], [-7.708, 4.088, -3.854], [-1.927, 2.725, -3.854], [-3.854, 4.088, -3.854], [-7.708, 0.0, -1.927], [-9.634, 1.362, -1.927], [-3.854, 0.0, -1.927], [-5.781, 1.362, -1.927], [0.0, 0.0, -1.927], [-1.927, 1.362, -1.927], [-5.781, 2.725, 0.0], [-7.708, 4.088, 0.0], [-1.927, 2.725, 0.0], [-3.854, 4.088, 0.0], [-9.634, 2.725, 0.0], [0.0, 4.088, 0.0], [-3.854, 0.0, 1.927], [-5.781, 1.362, 1.927], [0.0, 0.0, 1.927], [-1.927, 1.362, 1.927], [-7.708, 0.0, 1.927], [-9.634, 1.362, 1.927], [-1.927, 2.725, 3.854], [-3.854, 4.088, 3.854], [-9.634, 2.725, 3.854], [0.0, 4.088, 3.854], [-5.781, 2.725, 3.854], [-7.708, 4.088, 3.854], [0.004, -0.008, 5.796], [-1.934, 1.346, 5.756], [-7.739, -0.015, 5.769], [-9.644, 1.369, 5.822], [-3.879, 0.014, 5.736], [-5.816, 1.351, 5.81], [-3.893, 4.04, 7.592], [-7.751, 4.03, 7.684], [-11.566, 4.077, 7.73], [-1.912, 2.735, 7.654], [-5.796, 2.699, 7.768], [-9.708, 2.657, 7.836], [-3.836, 5.504, 9.39], [-7.798, 5.505, 9.448], [-1.927, 1.331, 9.509], [-0.077, 5.329, 9.75], [-5.79, 1.472, 9.868], [-9.771, 1.389, 9.871], [-3.437, 3.924, 11.043], [-7.396, 4.195, 11.415], [-7.883, 1.462, 11.769], [-0.467, 4.046, 11.83], [-2.07, 2.042, 11.924], [-5.113, 5.517, 12.142], [-5.287, 2.784, 12.123], [-10.646, 1.903, 12.16], [-9.695, 4.481, 12.591], [-2.62, 4.475, 13.185], [-7.335, 4.494, 13.879], [-0.404, 0.292, 14.151], [-8.987, 1.701, 14.223], [-3.283, 1.692, 14.2], [-6.208, 1.657, 14.361], [-0.386, 2.982, 14.316], [-5.0, 4.411, 14.9], [-9.658, 4.408, 15.364], [-2.664, 4.423, 15.934], [-1.568, 1.68, 16.481], [-7.381, 0.292, 16.592], [-7.357, 3.02, 16.573], [-10.206, 1.657, 16.478], [-4.447, 1.626, 16.504], [-0.375, 4.451, 17.036], [-5.03, 4.353, 17.636], [-9.688, 4.36, 18.248], [-8.506, 1.682, 18.818], [-2.694, 0.27, 18.731], [-2.719, 2.997, 18.715], [-5.625, 1.62, 18.822], [-11.443, 1.709, 18.783], [-7.363, 4.336, 19.338], [-0.429, 4.372, 19.906], [-5.018, 4.355, 20.397]]}}, {"contact_face": "(100)", "contact_strains_percent": [5.9, -0.2], "area_angstrom2": 84.0, "formula": "Ga55Nb54P58Rh18", "electron_barrier_eV": 1.19, "hole_barrier_eV": 1.04, "interface_energy_J_per_m2": 0.55, "k_mesh": [6, 2, 1], "largest_force_eV_per_angstrom": 0.151, "relaxation_settled": true, "thickest_mixed_layer_angstrom": 2.9, "contact_atoms": 72, "contact_atoms_over_3.6_angstrom_from_the_semiconductors": 42, "structure_from_the_learned_potential": {"lattice_angstrom": [[0.0, 5.45, 0.0], [-15.415, 0.0, 0.0], [-2.896, -1.323, 41.617]], "species": ["Rh", "Nb", "Nb", "Rh", "Nb", "Nb", "Nb", "Rh", "Nb", "Nb", "Nb", "Nb", "P", "Nb", "Nb", "Nb", "Nb", "Rh", "Nb", "Rh", "Rh", "P", "Nb", "Ga", "P", "Ga", "Ga", "P", "P", "Rh", "Ga", "Ga", "Ga", "P", "P", "P", "P", "Ga", "P", "P", "P", "Ga", "P", "Ga", "Ga", "Ga", "Ga", "Ga", "Ga", "Ga", "P", "P", "P", "P", "Ga", "P", "Ga", "P", "Ga", "P", "Ga", "P", "Ga", "P", "Ga", "P", "Ga", "P", "Ga", "P", "Ga", "P", "Ga", "P", "Ga", "P", "Ga", "P", "Ga", "P", "Ga", "P", "Ga", "P", "Ga", "P", "Ga", "P", "Ga", "P", "Ga", "P", "Ga", "P", "Ga", "P", "Ga", "P", "Ga", "P", "Ga", "P", "Ga", "P", "Ga", "P", "Ga", "P", "Ga", "P", "P", "P", "P", "P", "Ga", "Ga", "Ga", "Ga", "Ga", "P", "P", "P", "Ga", "Ga", "Ga", "P", "Ga", "P", "P", "Ga", "P", "Ga", "Ga", "P", "Nb", "Nb", "Nb", "Nb", "Rh", "Nb", "Nb", "Nb", "Nb", "Nb", "Rh", "P", "Nb", "Nb", "Nb", "Nb", "Nb", "Nb", "Rh", "Rh", "Rh", "Nb", "Nb", "Nb", "Nb", "Nb", "Nb", "Rh", "Rh", "Rh", "Nb", "Nb", "Nb", "Nb", "Nb", "Nb", "Nb", "Nb", "Nb", "Nb", "Nb", "Nb", "Rh", "Rh", "Rh", "Nb", "Nb", "Nb", "Nb", "Nb", "Nb"], "cartesian_positions_angstrom": [[-9.731, 3.24, -17.933], [-12.353, 1.86, -17.827], [-7.12, 1.88, -17.763], [-14.827, 3.194, -17.756], [-2.027, 4.523, -17.708], [-7.15, 4.639, -17.75], [-12.283, 4.61, -17.745], [-4.606, 3.215, -17.737], [-2.028, 1.776, -17.694], [-9.743, 0.479, -16.443], [-14.768, 0.429, -16.325], [-4.64, 0.488, -16.29], [-10.996, 2.873, -15.932], [-8.552, 3.248, -15.534], [-0.618, 2.911, -15.389], [-3.392, 3.013, -15.285], [-5.972, 3.406, -15.267], [-2.005, 5.653, -15.241], [-13.308, 3.495, -15.207], [-12.19, 0.758, -15.211], [-7.17, 0.691, -15.139], [-14.01, 1.547, -13.851], [-10.702, 4.367, -13.92], [-9.63, 1.386, -13.827], [-5.412, 1.522, -13.757], [-0.2, 4.981, -13.716], [-3.845, 5.176, -13.615], [-1.982, 1.861, -13.565], [-8.159, 4.73, -13.586], [-13.176, 4.971, -12.995], [-13.56, 2.638, -11.685], [-5.657, 2.696, -11.626], [-9.61, 2.567, -11.632], [-7.665, 3.96, -11.563], [-15.388, 4.172, -11.501], [-11.549, 4.031, -11.536], [-3.798, 4.151, -11.496], [-1.898, 2.758, -11.418], [-5.776, 1.366, -9.67], [-13.471, 1.374, -9.667], [-9.636, 1.324, -9.652], [-7.69, 5.439, -9.678], [-1.913, 1.37, -9.55], [-11.563, 5.431, -9.624], [-3.85, 5.484, -9.573], [-15.392, 5.491, -9.561], [-5.783, 2.724, -7.72], [-9.626, 2.716, -7.719], [-13.472, 2.728, -7.714], [-1.92, 2.752, -7.652], [-7.703, 4.087, -7.737], [-11.55, 4.081, -7.699], [-3.858, 4.089, -7.684], [-15.398, 4.089, -7.679], [-11.553, 0.001, -5.773], [-13.477, 1.363, -5.788], [-7.706, -0.006, -5.787], [-9.627, 1.36, -5.788], [-3.86, 0.008, -5.765], [-5.786, 1.364, -5.79], [0.014, 0.009, -5.762], [-1.924, 1.356, -5.763], [-9.634, 2.725, -3.854], [-11.561, 4.088, -3.854], [-5.781, 2.725, -3.854], [-7.708, 4.088, -3.854], [-1.927, 2.725, -3.854], [-3.854, 4.088, -3.854], [-13.488, 2.725, -3.854], [0.0, 4.088, -3.854], [-7.708, 0.0, -1.927], [-9.634, 1.362, -1.927], [-3.854, 0.0, -1.927], [-5.781, 1.362, -1.927], [0.0, 0.0, -1.927], [-1.927, 1.362, -1.927], [-11.561, 0.0, -1.927], [-13.488, 1.362, -1.927], [-5.781, 2.725, 0.0], [-7.708, 4.088, 0.0], [-1.927, 2.725, 0.0], [-3.854, 4.088, 0.0], [-13.488, 2.725, 0.0], [0.0, 4.088, 0.0], [-9.634, 2.725, 0.0], [-11.561, 4.088, 0.0], [-3.854, 0.0, 1.927], [-5.781, 1.362, 1.927], [0.0, 0.0, 1.927], [-1.927, 1.362, 1.927], [-11.561, 0.0, 1.927], [-13.488, 1.362, 1.927], [-7.708, 0.0, 1.927], [-9.634, 1.362, 1.927], [-1.927, 2.725, 3.854], [-3.854, 4.088, 3.854], [-13.488, 2.725, 3.854], [0.0, 4.088, 3.854], [-9.634, 2.725, 3.854], [-11.561, 4.088, 3.854], [-5.781, 2.725, 3.854], [-7.708, 4.088, 3.854], [-0.016, -0.01, 5.779], [-1.94, 1.342, 5.807], [-11.557, 0.003, 5.791], [-13.492, 1.353, 5.776], [-7.714, 0.026, 5.766], [-9.644, 1.375, 5.763], [-3.848, -0.021, 5.782], [-5.767, 1.35, 5.758], [-7.704, 4.108, 7.67], [-0.049, 3.994, 7.669], [-3.844, 4.046, 7.716], [-11.546, 4.145, 7.759], [-9.627, 2.787, 7.649], [-13.454, 2.779, 7.655], [-5.807, 2.758, 7.634], [-1.972, 2.632, 7.785], [-15.402, 5.409, 9.481], [-9.535, 1.395, 9.503], [-13.534, 1.36, 9.504], [-5.816, 1.381, 9.499], [-3.985, 5.409, 9.606], [-7.678, 5.339, 9.685], [-11.492, 5.505, 9.764], [-1.96, 1.213, 9.813], [-8.729, 2.181, 11.587], [-14.916, 4.706, 11.693], [-4.819, 4.509, 11.701], [-14.005, 2.052, 11.7], [-9.817, 4.572, 11.73], [-5.959, 2.115, 11.717], [-1.651, 2.502, 11.894], [-11.412, 1.908, 12.11], [-2.317, 5.049, 12.294], [-12.306, 4.666, 12.361], [-7.405, 4.646, 12.372], [-15.322, 0.656, 13.755], [-7.452, 1.88, 13.79], [-9.978, 0.547, 13.811], [-4.844, 0.474, 13.81], [-15.199, 3.377, 13.812], [-4.662, 3.199, 13.839], [-10.047, 3.256, 13.891], [-12.722, 1.902, 13.97], [-2.448, 1.536, 14.1], [-12.639, 4.65, 14.978], [-2.31, 4.516, 14.972], [-7.398, 4.574, 14.971], [-1.056, 1.868, 16.297], [-11.336, 1.894, 16.326], [-6.199, 1.866, 16.28], [-15.195, 4.628, 16.322], [-10.047, 4.633, 16.304], [-4.907, 4.576, 16.338], [-3.648, 1.839, 16.366], [-13.933, 1.886, 16.366], [-8.749, 1.876, 16.318], [-2.364, 4.58, 17.585], [-12.62, 4.621, 17.542], [-7.489, 4.596, 17.546], [-2.354, 1.872, 18.848], [-12.615, 1.894, 18.815], [-7.475, 1.877, 18.825], [-15.222, 0.523, 18.832], [-10.042, 0.528, 18.829], [-4.929, 0.507, 18.855], [-15.217, 3.261, 18.814], [-10.046, 3.26, 18.821], [-4.931, 3.233, 18.853], [-2.363, 4.604, 20.118], [-12.628, 4.624, 20.068], [-7.487, 4.607, 20.113], [-1.071, 1.899, 21.339], [-11.326, 1.898, 21.317], [-6.198, 1.871, 21.383], [-15.2, 4.598, 21.344], [-10.048, 4.616, 21.346], [-4.925, 4.589, 21.372], [-3.644, 1.867, 21.388], [-13.936, 1.896, 21.28], [-8.764, 1.889, 21.347], [-2.359, 4.594, 22.684], [-12.619, 4.63, 22.587], [-7.476, 4.605, 22.684]]}, "structure_relaxed_in_r2scan": {"lattice_angstrom": [[0.0, 5.45, 0.0], [-15.415, 0.0, 0.0], [-2.878, -1.427, 41.66]], "species": ["Rh", "Nb", "Nb", "Rh", "Nb", "Nb", "Nb", "Rh", "Nb", "Nb", "Nb", "Nb", "P", "Nb", "Nb", "Nb", "Nb", "Rh", "Nb", "Rh", "Rh", "P", "Nb", "Ga", "P", "Ga", "Ga", "P", "P", "Rh", "Ga", "Ga", "Ga", "P", "P", "P", "P", "Ga", "P", "P", "P", "Ga", "P", "Ga", "Ga", "Ga", "Ga", "Ga", "Ga", "Ga", "P", "P", "P", "P", "Ga", "P", "Ga", "P", "Ga", "P", "Ga", "P", "Ga", "P", "Ga", "P", "Ga", "P", "Ga", "P", "Ga", "P", "Ga", "P", "Ga", "P", "Ga", "P", "Ga", "P", "Ga", "P", "Ga", "P", "Ga", "P", "Ga", "P", "Ga", "P", "Ga", "P", "Ga", "P", "Ga", "P", "Ga", "P", "Ga", "P", "Ga", "P", "Ga", "P", "Ga", "P", "Ga", "P", "Ga", "P", "P", "P", "P", "P", "Ga", "Ga", "Ga", "Ga", "Ga", "P", "P", "P", "Ga", "Ga", "Ga", "P", "Ga", "P", "P", "Ga", "P", "Ga", "Ga", "P", "Nb", "Nb", "Nb", "Nb", "Rh", "Nb", "Nb", "Nb", "Nb", "Nb", "Rh", "P", "Nb", "Nb", "Nb", "Nb", "Nb", "Nb", "Rh", "Rh", "Rh", "Nb", "Nb", "Nb", "Nb", "Nb", "Nb", "Rh", "Rh", "Rh", "Nb", "Nb", "Nb", "Nb", "Nb", "Nb", "Nb", "Nb", "Nb", "Nb", "Nb", "Nb", "Rh", "Rh", "Rh", "Nb", "Nb", "Nb", "Nb", "Nb", "Nb"], "cartesian_positions_angstrom": [[-9.756, 3.278, -17.974], [-12.335, 1.937, -17.87], [-7.109, 1.956, -17.79], [-14.822, 3.257, -17.776], [-1.998, 4.583, -17.746], [-7.128, 4.699, -17.777], [-12.272, 4.677, -17.798], [-4.598, 3.246, -17.732], [-2.018, 1.84, -17.705], [-9.759, 0.525, -16.473], [-14.783, 0.469, -16.331], [-4.626, 0.524, -16.281], [-10.963, 2.934, -15.907], [-8.528, 3.327, -15.6], [-0.63, 2.977, -15.409], [-3.309, 3.07, -15.312], [-5.949, 3.491, -15.287], [-1.984, 5.639, -15.255], [-13.289, 3.602, -15.29], [-12.242, 0.887, -15.306], [-7.156, 0.78, -15.168], [-14.078, 1.692, -13.956], [-10.786, 4.582, -14.006], [-9.463, 1.473, -13.855], [-5.396, 1.59, -13.792], [-0.124, 5.028, -13.71], [-3.842, 5.232, -13.61], [-1.978, 1.833, -13.574], [-8.163, 4.76, -13.63], [-13.147, 5.272, -12.997], [-13.515, 2.598, -11.656], [-5.686, 2.681, -11.639], [-9.686, 2.581, -11.667], [-7.693, 3.957, -11.612], [-15.357, 4.126, -11.514], [-11.606, 4.079, -11.591], [-3.831, 4.144, -11.52], [-1.903, 2.782, -11.444], [-5.787, 1.358, -9.676], [-13.477, 1.353, -9.621], [-9.657, 1.329, -9.671], [-7.712, 5.434, -9.716], [-1.921, 1.363, -9.586], [-11.57, 5.406, -9.627], [-3.862, 5.472, -9.594], [-15.396, 5.466, -9.585], [-5.794, 2.722, -7.732], [-9.631, 2.704, -7.734], [-13.483, 2.717, -7.699], [-1.926, 2.732, -7.674], [-7.714, 4.087, -7.758], [-11.556, 4.068, -7.694], [-3.861, 4.081, -7.696], [-15.41, 4.079, -7.684], [-11.554, -0.004, -5.78], [-13.484, 1.356, -5.774], [-7.71, -0.013, -5.8], [-9.628, 1.361, -5.79], [-3.865, 0.001, -5.776], [-5.79, 1.364, -5.795], [0.004, 0.001, -5.771], [-1.931, 1.354, -5.767], [-9.634, 2.725, -3.854], [-11.561, 4.088, -3.854], [-5.781, 2.725, -3.854], [-7.708, 4.088, -3.854], [-1.927, 2.725, -3.854], [-3.854, 4.088, -3.854], [-13.488, 2.725, -3.854], [0.0, 4.088, -3.854], [-7.708, 0.0, -1.927], [-9.634, 1.362, -1.927], [-3.854, 0.0, -1.927], [-5.781, 1.362, -1.927], [0.0, 0.0, -1.927], [-1.927, 1.362, -1.927], [-11.561, 0.0, -1.927], [-13.488, 1.362, -1.927], [-5.781, 2.725, 0.0], [-7.708, 4.088, 0.0], [-1.927, 2.725, 0.0], [-3.854, 4.088, 0.0], [-13.488, 2.725, 0.0], [0.0, 4.088, 0.0], [-9.634, 2.725, 0.0], [-11.561, 4.088, 0.0], [-3.854, 0.0, 1.927], [-5.781, 1.362, 1.927], [0.0, 0.0, 1.927], [-1.927, 1.362, 1.927], [-11.561, 0.0, 1.927], [-13.488, 1.362, 1.927], [-7.708, 0.0, 1.927], [-9.634, 1.362, 1.927], [-1.927, 2.725, 3.854], [-3.854, 4.088, 3.854], [-13.488, 2.725, 3.854], [0.0, 4.088, 3.854], [-9.634, 2.725, 3.854], [-11.561, 4.088, 3.854], [-5.781, 2.725, 3.854], [-7.708, 4.088, 3.854], [-0.026, 0.007, 5.774], [-1.947, 1.357, 5.811], [-11.565, 0.008, 5.799], [-13.5, 1.37, 5.781], [-7.723, 0.025, 5.773], [-9.651, 1.382, 5.772], [-3.849, -0.016, 5.781], [-5.772, 1.347, 5.756], [-7.705, 4.088, 7.664], [-0.066, 4.032, 7.67], [-3.857, 4.054, 7.714], [-11.555, 4.166, 7.775], [-9.643, 2.782, 7.674], [-13.472, 2.817, 7.654], [-5.807, 2.743, 7.639], [-1.977, 2.656, 7.79], [-15.431, 5.446, 9.492], [-9.53, 1.379, 9.517], [-13.578, 1.416, 9.486], [-5.826, 1.376, 9.511], [-3.997, 5.412, 9.609], [-7.684, 5.337, 9.654], [-11.549, 5.553, 9.782], [-1.988, 1.254, 9.869], [-8.73, 2.172, 11.603], [-14.871, 4.735, 11.688], [-4.743, 4.46, 11.71], [-13.933, 2.188, 11.669], [-9.793, 4.502, 11.729], [-5.976, 2.112, 11.717], [-1.519, 2.452, 11.959], [-11.401, 1.824, 12.113], [-2.262, 5.014, 12.247], [-12.246, 4.655, 12.35], [-7.391, 4.636, 12.38], [-15.286, 0.697, 13.72], [-7.442, 1.879, 13.82], [-9.947, 0.494, 13.84], [-4.844, 0.455, 13.777], [-15.086, 3.432, 13.83], [-4.643, 3.161, 13.85], [-10.027, 3.204, 13.92], [-12.71, 1.856, 13.972], [-2.476, 1.442, 14.073], [-12.593, 4.639, 14.978], [-2.264, 4.454, 14.964], [-7.366, 4.558, 14.978], [-1.01, 1.795, 16.234], [-11.312, 1.894, 16.329], [-6.176, 1.848, 16.313], [-15.158, 4.602, 16.322], [-9.996, 4.63, 16.333], [-4.895, 4.566, 16.33], [-3.624, 1.803, 16.329], [-13.886, 1.815, 16.377], [-8.712, 1.868, 16.318], [-2.352, 4.496, 17.567], [-12.571, 4.603, 17.55], [-7.464, 4.57, 17.563], [-2.309, 1.838, 18.839], [-12.588, 1.884, 18.836], [-7.44, 1.842, 18.852], [-15.183, 0.497, 18.823], [-10.018, 0.495, 18.845], [-4.896, 0.462, 18.862], [-15.164, 3.23, 18.788], [-10.027, 3.215, 18.837], [-4.898, 3.186, 18.866], [-2.322, 4.578, 20.112], [-12.604, 4.605, 20.086], [-7.46, 4.57, 20.137], [-1.052, 1.87, 21.347], [-11.304, 1.88, 21.331], [-6.175, 1.831, 21.415], [-15.185, 4.559, 21.329], [-10.016, 4.59, 21.366], [-4.892, 4.536, 21.387], [-3.607, 1.827, 21.388], [-13.912, 1.871, 21.29], [-8.733, 1.876, 21.359], [-2.327, 4.579, 22.684], [-12.601, 4.601, 22.621], [-7.442, 4.572, 22.721]]}}, {"contact_face": "(100)", "contact_strains_percent": [5.9, -0.2], "area_angstrom2": 84.0, "formula": "Ga56Nb48P57Rh16", "electron_barrier_eV": 0.93, "hole_barrier_eV": 1.31, "interface_energy_J_per_m2": 0.6, "rough_electron_barriers_at_the_semiconductors_upper_and_lower_faces_from_the_field_in_its_middle_eV": [0.77, 1.08], "k_mesh": [4, 4, 1], "largest_force_eV_per_angstrom": 0.14, "relaxation_settled": true, "thickest_mixed_layer_angstrom": 2.7, "contact_atoms": 64, "contact_atoms_over_3.6_angstrom_from_the_semiconductors": 32, "structure_from_the_learned_potential": {"lattice_angstrom": [[-7.707, 0.0, 0.0], [-3.854, -10.9, 0.0], [1.706, 0.914, 39.583]], "species": ["Nb", "Nb", "Nb", "Nb", "Rh", "Nb", "Rh", "Rh", "Nb", "Nb", "Nb", "Nb", "P", "Nb", "Nb", "P", "Ga", "Nb", "Ga", "Ga", "P", "P", "Nb", "Ga", "Rh", "Ga", "P", "P", "P", "Ga", "Ga", "Ga", "P", "P", "P", "P", "Ga", "P", "Ga", "Ga", "Ga", "Ga", "Ga", "Ga", "Ga", "P", "P", "P", "P", "Ga", "P", "Ga", "P", "Ga", "P", "Ga", "P", "Ga", "P", "Ga", "P", "Ga", "P", "Ga", "P", "Ga", "P", "Ga", "P", "Ga", "P", "Ga", "P", "Ga", "P", "Ga", "P", "Ga", "P", "Ga", "P", "Ga", "P", "Ga", "P", "Ga", "P", "Ga", "P", "Ga", "P", "Ga", "P", "Ga", "P", "Ga", "P", "Ga", "P", "Ga", "P", "Ga", "P", "Ga", "P", "P", "P", "P", "P", "Ga", "Ga", "Ga", "Ga", "Ga", "Ga", "Ga", "P", "P", "P", "Ga", "P", "P", "Ga", "P", "Nb", "Ga", "Ga", "P", "Nb", "Ga", "Nb", "P", "Nb", "Nb", "Rh", "Rh", "Nb", "Nb", "Nb", "Rh", "P", "Nb", "Nb", "Nb", "Rh", "Rh", "Rh", "Nb", "Nb", "Nb", "Nb", "Nb", "Nb", "Nb", "Nb", "Nb", "Rh", "Rh", "Rh", "Nb", "Nb", "Nb", "Nb", "Nb", "Nb", "Nb", "Nb", "Nb", "Rh", "Rh", "Rh", "Nb", "Nb", "Nb", "Nb", "Nb", "Nb"], "cartesian_positions_angstrom": [[-3.28, -4.782, -17.023], [-7.167, -1.215, -17.029], [-7.344, -8.481, -16.996], [-4.187, -7.447, -16.116], [-5.179, -2.981, -15.992], [-4.277, -0.294, -15.925], [-9.153, -6.612, -15.868], [-5.147, -10.343, -15.881], [-2.298, -2.05, -15.813], [-10.054, -9.458, -15.825], [-6.226, -5.765, -15.728], [-8.061, -3.864, -15.721], [-6.045, -8.363, -14.944], [-3.651, -4.934, -14.271], [-7.087, -1.44, -14.238], [-5.971, -3.844, -13.948], [-2.8, -7.507, -13.89], [-8.042, -8.503, -13.682], [-2.553, 0.014, -13.696], [-8.478, -5.61, -13.666], [-1.831, -3.289, -13.614], [-5.292, 0.195, -13.638], [-4.152, -2.116, -13.504], [-3.959, -9.774, -13.528], [-5.44, -6.952, -13.172], [-5.823, -9.067, -11.94], [-3.634, -6.16, -11.888], [-7.422, -6.632, -11.836], [-7.692, -1.306, -11.604], [-9.623, -7.922, -11.507], [-5.9, -2.744, -11.368], [-1.84, -2.662, -11.308], [-3.857, -1.461, -11.202], [-9.664, -9.42, -9.66], [-5.78, -9.558, -9.659], [-5.804, -4.167, -9.568], [-3.83, -5.397, -9.668], [-1.841, -4.166, -9.568], [-7.678, 0.034, -9.663], [-7.661, -5.577, -9.65], [-3.901, 0.101, -9.49], [-5.756, -8.17, -7.73], [-1.892, -2.714, -7.69], [-5.787, -2.727, -7.673], [-9.656, -8.174, -7.675], [-3.85, -6.798, -7.755], [-7.683, -1.339, -7.728], [-7.705, -6.866, -7.703], [-3.857, -1.368, -7.657], [-7.705, -5.454, -5.781], [-9.635, -9.544, -5.773], [-3.852, -5.451, -5.788], [-5.769, -9.535, -5.801], [-3.846, 0.007, -5.752], [-5.782, -4.099, -5.772], [0.004, -0.002, -5.774], [-1.922, -4.09, -5.781], [-5.781, -2.725, -3.854], [-7.708, -6.812, -3.854], [-1.927, -2.725, -3.854], [-3.854, -6.812, -3.854], [-5.781, -8.175, -3.854], [-3.854, -1.362, -3.854], [-9.634, -8.175, -3.854], [-7.708, -1.362, -3.854], [-3.854, 0.0, -1.927], [-5.781, -4.088, -1.927], [0.0, 0.0, -1.927], [-1.927, -4.088, -1.927], [-3.854, -5.45, -1.927], [-5.781, -9.538, -1.927], [-7.708, -5.45, -1.927], [-9.634, -9.538, -1.927], [-5.781, -8.175, 0.0], [-3.854, -1.362, 0.0], [-9.634, -8.175, 0.0], [-7.708, -1.362, 0.0], [-1.927, -2.725, 0.0], [-3.854, -6.812, 0.0], [-5.781, -2.725, 0.0], [-7.708, -6.812, 0.0], [-3.854, -5.45, 1.927], [-5.781, -9.538, 1.927], [-7.708, -5.45, 1.927], [-9.634, -9.538, 1.927], [-7.708, 0.0, 1.927], [-1.927, -4.088, 1.927], [-3.854, 0.0, 1.927], [-5.781, -4.088, 1.927], [-1.927, -2.725, 3.854], [-3.854, -6.812, 3.854], [-5.781, -2.725, 3.854], [-7.708, -6.812, 3.854], [-9.634, -8.175, 3.854], [-7.708, -1.362, 3.854], [-5.781, -8.175, 3.854], [-3.854, -1.362, 3.854], [-7.721, -0.004, 5.743], [-1.942, -4.066, 5.835], [-3.844, -0.044, 5.811], [-5.782, -4.064, 5.794], [-7.707, -5.413, 5.742], [-9.629, -9.588, 5.755], [-3.865, -5.431, 5.736], [-5.785, -9.559, 5.799], [-7.672, -6.922, 7.606], [-7.744, -1.367, 7.664], [-3.842, -6.838, 7.63], [-3.886, -1.304, 7.828], [-9.643, -8.191, 7.612], [-5.794, -2.682, 7.71], [-1.975, -2.682, 7.776], [-5.712, -8.251, 7.755], [-0.001, 0.074, 9.441], [-3.819, -5.385, 9.43], [-7.823, -5.678, 9.491], [-5.804, -4.093, 9.58], [-9.708, -9.436, 9.634], [-1.911, -4.041, 9.72], [-3.954, -0.083, 9.928], [-5.914, -9.415, 9.876], [-3.93, -6.285, 11.53], [-5.071, -2.899, 11.521], [-7.468, -1.875, 11.595], [-7.614, -4.327, 11.642], [-10.274, -8.41, 11.66], [-4.792, -10.383, 11.776], [-8.056, -6.904, 11.892], [-5.664, -0.26, 12.099], [-2.47, -3.769, 12.219], [-5.711, -7.722, 12.295], [-3.27, -0.114, 12.788], [-4.638, -4.91, 13.606], [-2.449, -6.558, 13.591], [-3.609, -9.399, 13.69], [-3.812, -2.162, 13.644], [-1.012, -1.278, 13.709], [-8.285, -8.724, 13.726], [-6.542, -2.989, 13.842], [-7.292, -5.85, 13.859], [-5.996, -9.824, 14.4], [-1.669, -3.94, 14.79], [-5.606, -0.331, 14.848], [-5.374, -7.48, 14.942], [-7.428, -9.397, 16.259], [-3.525, -5.723, 16.155], [-7.442, -2.098, 16.248], [-10.25, -8.446, 16.134], [-6.471, -4.821, 16.242], [-2.631, -1.213, 16.182], [-4.431, -10.304, 16.301], [-8.37, -6.652, 16.182], [-4.508, -3.065, 16.163], [-5.468, -0.301, 17.438], [-5.439, -7.555, 17.495], [-1.632, -3.912, 17.428], [-3.513, -9.372, 18.728], [-7.386, -5.736, 18.73], [-3.549, -2.108, 18.679], [-8.344, -8.466, 18.7], [-4.492, -4.809, 18.707], [-0.654, -1.22, 18.741], [-2.585, -6.654, 18.688], [-6.448, -3.032, 18.741], [-6.417, -10.294, 18.746], [-5.461, -0.303, 19.985], [-5.459, -7.532, 19.993], [-1.621, -3.939, 19.983], [-7.408, -9.387, 21.196], [-3.573, -5.71, 21.203], [-7.36, -2.11, 21.276], [-10.26, -8.471, 21.213], [-6.426, -4.82, 21.32], [-2.553, -1.206, 21.202], [-4.477, -10.264, 21.235], [-8.318, -6.65, 21.185], [-4.495, -3.045, 21.258]]}, "structure_relaxed_in_r2scan": {"lattice_angstrom": [[-7.707, 0.0, 0.0], [-3.854, -10.9, 0.0], [1.733, 0.857, 39.671]], "species": ["Nb", "Nb", "Nb", "Nb", "Rh", "Nb", "Rh", "Rh", "Nb", "Nb", "Nb", "Nb", "P", "Nb", "Nb", "P", "Ga", "Nb", "Ga", "Ga", "P", "P", "Nb", "Ga", "Rh", "Ga", "P", "P", "P", "Ga", "Ga", "Ga", "P", "P", "P", "P", "Ga", "P", "Ga", "Ga", "Ga", "Ga", "Ga", "Ga", "Ga", "P", "P", "P", "P", "Ga", "P", "Ga", "P", "Ga", "P", "Ga", "P", "Ga", "P", "Ga", "P", "Ga", "P", "Ga", "P", "Ga", "P", "Ga", "P", "Ga", "P", "Ga", "P", "Ga", "P", "Ga", "P", "Ga", "P", "Ga", "P", "Ga", "P", "Ga", "P", "Ga", "P", "Ga", "P", "Ga", "P", "Ga", "P", "Ga", "P", "Ga", "P", "Ga", "P", "Ga", "P", "Ga", "P", "Ga", "P", "P", "P", "P", "P", "Ga", "Ga", "Ga", "Ga", "Ga", "Ga", "Ga", "P", "P", "P", "Ga", "P", "P", "Ga", "P", "Nb", "Ga", "Ga", "P", "Nb", "Ga", "Nb", "P", "Nb", "Nb", "Rh", "Rh", "Nb", "Nb", "Nb", "Rh", "P", "Nb", "Nb", "Nb", "Rh", "Rh", "Rh", "Nb", "Nb", "Nb", "Nb", "Nb", "Nb", "Nb", "Nb", "Nb", "Rh", "Rh", "Rh", "Nb", "Nb", "Nb", "Nb", "Nb", "Nb", "Nb", "Nb", "Nb", "Rh", "Rh", "Rh", "Nb", "Nb", "Nb", "Nb", "Nb", "Nb"], "cartesian_positions_angstrom": [[-3.216, -4.61, -17.063], [-7.178, -1.068, -17.102], [-7.379, -8.413, -17.098], [-4.125, -7.373, -16.125], [-5.128, -2.886, -16.077], [-4.204, -0.174, -15.882], [-9.132, -6.5, -15.982], [-5.141, -10.18, -16.055], [-2.263, -1.924, -15.77], [-10.031, -9.375, -15.851], [-6.133, -5.585, -15.776], [-8.022, -3.696, -15.689], [-6.09, -8.183, -15.081], [-3.788, -4.918, -14.243], [-7.272, -1.09, -14.249], [-6.027, -3.563, -13.967], [-2.625, -7.358, -13.927], [-7.99, -8.515, -13.678], [-2.342, 0.023, -13.74], [-8.306, -5.582, -13.774], [-1.947, -3.358, -13.677], [-5.342, 0.275, -13.654], [-4.154, -2.013, -13.584], [-4.117, -9.404, -13.655], [-5.351, -7.104, -13.166], [-6.126, -9.045, -11.823], [-3.602, -6.197, -11.881], [-7.347, -6.565, -11.888], [-7.704, -1.318, -11.627], [-9.534, -7.91, -11.505], [-5.91, -2.774, -11.424], [-1.884, -2.672, -11.409], [-3.91, -1.453, -11.233], [-9.661, -9.429, -9.66], [-5.789, -9.572, -9.596], [-5.796, -4.163, -9.578], [-3.835, -5.419, -9.679], [-1.86, -4.152, -9.61], [-7.685, 0.023, -9.7], [-7.672, -5.563, -9.696], [-3.91, 0.073, -9.487], [-5.77, -8.155, -7.709], [-1.894, -2.723, -7.721], [-5.797, -2.736, -7.692], [-9.658, -8.177, -7.683], [-3.853, -6.798, -7.742], [-7.688, -1.338, -7.742], [-7.717, -6.848, -7.717], [-3.864, -1.389, -7.655], [-7.711, -5.456, -5.796], [-9.636, -9.545, -5.769], [-3.855, -5.447, -5.798], [-5.774, -9.536, -5.787], [-3.849, 0.0, -5.765], [-5.788, -4.097, -5.771], [0.002, -0.004, -5.791], [-1.923, -4.084, -5.785], [-5.781, -2.725, -3.854], [-7.708, -6.812, -3.854], [-1.927, -2.725, -3.854], [-3.854, -6.812, -3.854], [-5.781, -8.175, -3.854], [-3.854, -1.362, -3.854], [-9.634, -8.175, -3.854], [-7.708, -1.362, -3.854], [-3.854, 0.0, -1.927], [-5.781, -4.088, -1.927], [0.0, 0.0, -1.927], [-1.927, -4.088, -1.927], [-3.854, -5.45, -1.927], [-5.781, -9.538, -1.927], [-7.708, -5.45, -1.927], [-9.634, -9.538, -1.927], [-5.781, -8.175, 0.0], [-3.854, -1.362, 0.0], [-9.634, -8.175, 0.0], [-7.708, -1.362, 0.0], [-1.927, -2.725, 0.0], [-3.854, -6.812, 0.0], [-5.781, -2.725, 0.0], [-7.708, -6.812, 0.0], [-3.854, -5.45, 1.927], [-5.781, -9.538, 1.927], [-7.708, -5.45, 1.927], [-9.634, -9.538, 1.927], [-7.708, 0.0, 1.927], [-1.927, -4.088, 1.927], [-3.854, 0.0, 1.927], [-5.781, -4.088, 1.927], [-1.927, -2.725, 3.854], [-3.854, -6.812, 3.854], [-5.781, -2.725, 3.854], [-7.708, -6.812, 3.854], [-9.634, -8.175, 3.854], [-7.708, -1.362, 3.854], [-5.781, -8.175, 3.854], [-3.854, -1.362, 3.854], [-7.722, 0.018, 5.743], [-1.946, -4.081, 5.816], [-3.855, -0.031, 5.816], [-5.785, -4.091, 5.778], [-7.716, -5.439, 5.776], [-9.632, -9.56, 5.769], [-3.864, -5.452, 5.756], [-5.794, -9.542, 5.804], [-7.681, -6.893, 7.673], [-7.736, -1.404, 7.606], [-3.848, -6.839, 7.661], [-3.902, -1.332, 7.792], [-9.637, -8.193, 7.675], [-5.805, -2.733, 7.708], [-1.977, -2.695, 7.756], [-5.731, -8.244, 7.789], [0.02, -0.057, 9.463], [-3.834, -5.358, 9.45], [-7.88, -5.613, 9.561], [-5.827, -4.079, 9.629], [-9.711, -9.501, 9.652], [-1.94, -3.994, 9.72], [-3.951, -0.155, 9.908], [-5.86, -9.555, 9.813], [-3.855, -6.321, 11.52], [-4.999, -2.808, 11.496], [-7.48, -1.668, 11.501], [-7.629, -4.166, 11.727], [-10.217, -8.394, 11.692], [-4.77, -10.192, 11.847], [-7.967, -6.771, 11.852], [-5.558, -0.156, 12.172], [-2.488, -3.675, 12.221], [-5.694, -7.606, 12.374], [-3.231, -0.036, 12.843], [-4.592, -4.846, 13.54], [-2.293, -6.416, 13.513], [-3.551, -9.326, 13.775], [-3.787, -2.077, 13.701], [-1.021, -1.194, 13.638], [-8.23, -8.639, 13.719], [-6.51, -2.881, 13.8], [-7.212, -5.777, 13.899], [-5.957, -9.705, 14.418], [-1.634, -3.848, 14.823], [-5.551, -0.248, 14.888], [-5.263, -7.338, 14.973], [-7.406, -9.329, 16.279], [-3.484, -5.613, 16.152], [-7.364, -1.975, 16.251], [-10.209, -8.358, 16.126], [-6.457, -4.708, 16.258], [-2.574, -1.159, 16.182], [-4.391, -10.236, 16.33], [-8.301, -6.555, 16.196], [-4.463, -2.99, 16.171], [-5.396, -0.224, 17.466], [-5.398, -7.473, 17.508], [-1.585, -3.811, 17.471], [-3.452, -9.273, 18.747], [-7.355, -5.651, 18.76], [-3.494, -2.029, 18.706], [-8.307, -8.396, 18.731], [-4.45, -4.735, 18.735], [-0.597, -1.13, 18.779], [-2.524, -6.565, 18.686], [-6.396, -2.951, 18.772], [-6.37, -10.196, 18.773], [-5.429, -0.211, 20.025], [-5.412, -7.437, 20.011], [-1.583, -3.857, 20.014], [-7.396, -9.301, 21.247], [-3.504, -5.611, 21.242], [-7.33, -2.032, 21.334], [-10.232, -8.338, 21.222], [-6.354, -4.735, 21.363], [-2.548, -1.095, 21.261], [-4.446, -10.166, 21.256], [-8.278, -6.529, 21.216], [-4.456, -2.942, 21.284]]}}], "notes_on_the_results": {"notes": ["in cell 1 the two interfaces together are rich in the semiconductor's anions, as the search could choose among a face's endings and add atoms; a real contact with fewer to draw on could have another barrier", "in 2 of its 3 cells the two crystals have mixed, so the interface isn't abrupt: the barrier there is that of the mixed layer found, and not of the contact's own crystal and face, and the interface energy includes the heat of that reaction, as far as this thin cell and short search let it go", "the search could add or remove atoms at the chemical potentials given, as if from a reservoir, and the interface energy includes what that gained; had the two crystals been their only source, with pure elements left over, the same cells would give 0.71 J/m², or less if those elements reacted in turn"]}, "run_times": ["structure search with the learned potential PET-MAD, 4 runs (76 to 185 atoms): 462 to 900 s each on 16 vCPUs (AMD EPYC).", "r²SCAN relaxation in our DFT code, 3 runs (118 to 185 atoms): 188 to 945 s each on 16 vCPUs (AMD EPYC).", "r²SCAN single point in our DFT code (118 atoms): 339 s on 16 vCPUs (AMD EPYC).", "r²SCAN single point in our DFT code, 2 runs (177 to 185 atoms): 156 to 215 s each on 60 vCPUs (AMD EPYC, Intel Xeon)."]}